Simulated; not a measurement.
{"title": "Diffusion of Ge through TaSi₂, by Si vacancies", "series": ["Ge in silicides, on a non-metal's site", "Guests in TaSi₂, on the Si site"], "method": "Plane-wave PAW DFT in our DFT code, in a neutral periodic cell of the ideal crystal, of fixed size, at 0 K, with no zero-point energy or spin–orbit coupling. The learned potential PET-OMat-S 1.0 proposed starting structures, and gives none of the values. r²SCAN relaxed them with quicker settings: a 2×2×2 k-mesh, a smearing of 0.2 eV, coarser grids, larger cores for a host's late metals, and plane waves that fade out around 390 eV. r²SCAN's energies are single points at those structures, on a 5×5×5 mesh (interpolated from a coarser one) with that cutoff at 390 eV and a search for lower electronic and magnetic states, and are extrapolated from a smearing of 0.1 eV to none. PBEsol, RPBE and optB86b-vdW gave single points on the coarse mesh, with spin only where r²SCAN has moments and with those structures stretched to each one's own lattice, and take r²SCAN's correction for the mesh. Tantalum has 13 valence electrons.", "search": "The potential found 27 forms and tried 93 paths between them. r²SCAN then made 18 relaxations, screened the saddles that could matter by single points, and made 18 climbing-image elastic bands, from bent starts. No saddle's vibrations were calculated. The search allows one vacancy, within 5.5 Å of the guest, and at most one host atom on a wrong site, so it leaves out clusters of vacancies. This is diffusion through the perfect lattice, while in a real film grain boundaries are often much faster.", "definitions": "The migration barrier is the highest saddle of the lowest path found on which the guest can travel without end, over the defect's lowest form. The pair has to travel as a whole, so the vacancy must also get round the guest, or leave it and come back. A binding energy is positive where the two attract. The activation energies are the highest saddle over the lone guest on its site, with and without the cost of making the vacancy, and hold at low temperature while few guests are paired. But where a vacancy costs less than the binding energy, most guests on these sites are paired in equilibrium, so the one with equilibrium vacancies counts from the pair, and equals the migration barrier. Clusters aren't allowed for. A guest that prefers another sort of site has to pay that difference too. A removed host atom goes to a reservoir at either of two limits. Each is where the host meets that pure element (body-centred cubic Ta; diamond-cubic Si) or, if that comes first, where the other element's vacancies cost nothing. Each method has its own limits, which are named as in r²SCAN. These are outer bounds, which ignore antisites, the host's other compounds and any that the guest would form. A relaxation volume is by how much the defect would swell the crystal at a fixed shape (which the bulk modulus also assumes), and directions are on the conventional cell's three axes.", "known_errors": "Against measurements, the main method's activation energies with equilibrium vacancies, taken at a pure element's chemical potential or midway between the two and not at these records' narrower limits, were 51% off on average (2.25 eV, and at worst 101% too high, for Mo in MoSi₂) for 10 cases in TiC, ZrC, NbC, NiAl, MoSi₂, TiSi₂, CoSi₂ and TiN, and 9 were too high. That misses our mark for the values. The other functionals erred alike. The cell's size and the search's limits explain a part. The rest, which wasn't tested, is probably that real samples are off stoichiometry, and diffuse by clusters of defects or along boundaries. So diffusion in a real film may be many decades faster. The barrier wasn't checked apart from the other terms. In tests, a final mesh 1.6 times as dense moved 9 barriers by 0.01 eV on average (0.4% of their size, and 0.03 eV at most), and 21 vacancies' formation energies by 0.03 eV on average (1.4% of their size, and 0.13 eV at most). Cells of twice the size moved 14 barriers by 0.09 eV on average (3.0% of their size, and 0.39 eV at most), and 12 vacancies' formation energies by 0.07 eV on average (2.3% of their size, and 0.29 eV at most). VASP in our DFT code's place moved 7 barriers by 0.01 eV on average (0.3% of their size, and 0.02 eV at most), and 4 vacancies' formation energies by 0.01 eV on average (0.3% of their size, and 0.02 eV at most). The search can miss a lower path or form. Of 53 routes that a test searched again, twice as hard and with other potentials, 4 ended with a saddle or a resting form over 0.1 eV lower, and 2 with one that much higher, by up to 23% of the barrier. Binding energies are less sure in proportion. The denser mesh moved 7 of them by 0.03 eV on average (9% of their size, and 0.06 eV at most), and the larger cells moved 10 by 0.04 eV (10%, and 0.14 eV at most).", "host": {"name": "TaSi₂", "structure": "CrSi₂ type", "space_group": "P6_222 (180)", "r²SCAN lattice constants, Å": [4.777, 4.777, 6.556], "r²SCAN bulk modulus, GPa": 196, "supercell": "162 sites, at least 13.11 Å from their images", "formation energy, eV per atom": {"r²SCAN": -0.46, "PBEsol": -0.58, "RPBE": -0.44, "optB86b-vdW": -0.45}, "r²SCAN mean Bader charges, e": {"Ta": 0.94, "Si": -0.47}, "r²SCAN chemical potentials, in eV from the pure elements'": {"Ta-rich": {"Ta": 0.0, "Si": -0.69}, "Si-rich": {"Ta": -1.38, "Si": 0.0}}}, "values": {"migration barrier, eV": {"r²SCAN": 0.86, "PBEsol": 0.87, "RPBE": 0.85, "optB86b-vdW": 0.85}, "vacancy's formation energy, eV": {"against pure Si": {"r²SCAN": 1.99, "PBEsol": 2.31, "RPBE": 1.81, "optB86b-vdW": 1.97}, "Ta-rich": {"r²SCAN": 1.3, "PBEsol": 1.44, "RPBE": 1.15, "optB86b-vdW": 1.29}, "Si-rich": {"r²SCAN": 1.99, "PBEsol": 2.31, "RPBE": 1.81, "optB86b-vdW": 1.97}}, "activation energy with equilibrium vacancies, eV": {"Ta-rich": {"r²SCAN": 1.98, "PBEsol": 2.13, "RPBE": 1.81, "optB86b-vdW": 1.96}, "Si-rich": {"r²SCAN": 2.66, "PBEsol": 3.01, "RPBE": 2.48, "optB86b-vdW": 2.64}}, "binding energy of the lowest pair, eV": {"r²SCAN": 0.18, "PBEsol": 0.18, "RPBE": 0.18, "optB86b-vdW": 0.18}, "activation energy at a fixed concentration of vacancies, eV": {"r²SCAN": 0.68, "PBEsol": 0.69, "RPBE": 0.67, "optB86b-vdW": 0.67}, "r²SCAN binding energy of a pair 5.45 Å apart, partly with the quicker settings, eV": 0.0, "the path's highest hop that moves the guest": {"in which": "the guest moves 1.25 Å", "its top over the lowest pair, eV": {"r²SCAN": 0.46, "PBEsol": 0.52, "RPBE": 0.47, "optB86b-vdW": 0.44}}, "directions": "That barrier is for travel within the (0 0 1) plane or any equivalent. A vacancy that goes further than 5.5 Å from the guest wasn't tried, and might open more directions at that barrier.", "migration barrier in all three dimensions (an upper bound), eV": {"r²SCAN": 0.98, "PBEsol": 0.94, "RPBE": 0.88, "optB86b-vdW": 0.86}, "agreement": "r²SCAN, PBEsol, RPBE and optB86b-vdW put the migration barrier from 0.85 to 0.87 eV, a spread of 2% of r²SCAN's value."}, "rates": {"about": "Each is log₁₀ of a rate in s⁻¹, as ν exp(−E/kT) with that functional's energy. ν is 4.5 THz, the frequency in a sine-shaped well of the limiting hop's r²SCAN height, length and mass. That leaves out the entropy and the number of equivalent hops, which can add two or more decades, and an error of 0.1 eV is 0.75 decades at 400 °C.", "one pair's passages over the highest saddle": {"100 °C": {"r²SCAN": 1.0, "PBEsol": 0.9, "RPBE": 1.2, "optB86b-vdW": 1.1}, "400 °C": {"r²SCAN": 6.2, "PBEsol": 6.1, "RPBE": 6.3, "optB86b-vdW": 6.3}, "800 °C": {"r²SCAN": 8.6, "PBEsol": 8.6, "RPBE": 8.7, "optB86b-vdW": 8.7}}}, "the lowest form, in r²SCAN": {"form": "The guest is on a site of Si, 0.15 Å from its centre. Empty site: Si (2.4 Å from the guest).", "guest's nearest atoms' distances, Å": {"Ta": [2.6, 2.69, 2.7, 2.82, 2.87], "Si": [2.6, 2.67, 2.75, 2.91, 3.03, 3.13, 3.2]}, "guest's Bader charge, e": -0.51, "guest's Bader volume, Å³": 16.9, "guest's moment, μB": 0.0, "relaxation volume, Å³": 1.0, "atoms around the guest (x y z from it, Å)": "Ta 1.37 -0.74 2.08; Si -2.22 -1.35 -0.09; Si 0.06 -1.36 -2.29; Ta -2.31 1.36 -0.18; Ta 0.12 1.36 -2.33; Si 0.14 2.74 -0.12; Ta 0.11 -2.81 -0.13; Ta 2.52 1.36 -0.13; Si 2.57 -1.37 -0.13; Si -1.08 -1.94 2.06; Si 1.20 2.03 2.05; Si -2.21 -0.07 -2.32; Si 2.56 -0.06 -2.31"}, "the highest saddle, in r²SCAN": {"on a hop in which": "an atom of Si moves 2.41 Å", "that atom's nearest atoms' distances, Å": {"Ta": [2.46, 2.46], "Si": [2.51, 2.51, 2.54, 2.55]}, "guest's nearest atoms' distances, Å": {"Si": [2.59, 2.61, 2.7, 2.83, 2.89, 3.17, 3.19, 3.3, 3.3], "Ta": [2.62, 2.62, 2.7, 2.75, 2.8]}, "guest's Bader charge, e": -0.54, "guest's Bader volume, Å³": 15.5, "guest's moment, μB": 0.0, "relaxation volume, Å³": 2.0, "atoms around the guest (x y z from it, Å)": "Si -0.03 -1.35 -2.21; Si -1.18 0.65 2.23; Ta 0.02 1.42 -2.20; Ta 1.24 -0.68 2.21; Ta -2.34 1.34 0.00; Si -2.34 -1.35 0.00; Ta 0.02 -2.75 0.00; Ta 2.42 1.41 0.00; Si 2.50 -1.33 0.01; Si 0.00 2.89 -0.02; Si -1.17 -1.98 2.19; Si -2.31 -0.01 -2.20; Si 1.21 2.17 2.17; Si 2.48 -0.01 -2.19"}, "path": {"about": "Energies here are r²SCAN's with the quicker settings, over form A, which is the lowest with the final ones. These hops can be repeated without end, and each round advances the guest by 2.39 Å along [0 1 0] on average.", "forms": {"A": {"energy, eV": 0.0, "form": "The guest is on a site of Si, 0.15 Å from its centre. Empty site: Si (2.4 Å from the guest)."}, "B": {"energy, eV": 0.06, "form": "The guest is on a site of Si, 0.2 Å from its centre. Empty site: Si (2.6 Å from the guest)."}, "C": {"energy, eV": 0.48, "form": "The guest lies off the sites, 1.45 Å from the nearest. Empty sites: Si (1.4 Å from the guest), Si (1.5 Å from the guest)."}, "D": {"energy, eV": 0.17, "form": "The guest is on a site of Si, 0.04 Å from its centre. Empty site: Si (4.8 Å from the guest)."}, "E": {"energy, eV": 0.18, "form": "The guest is on a site of Si, 0.01 Å from its centre. Empty site: Si (5.4 Å from the guest)."}, "F": {"energy, eV": 0.16, "form": "The guest is on a site of Si, 0.01 Å from its centre. Empty site: Si (4.8 Å from the guest)."}, "G": {"energy, eV": 0.57, "form": "The guest is on a site of Si, 0.06 Å from its centre. Empty or shared sites: Si (2.6 Å from the guest), Si (4.7 Å from the guest). An atom of Si (3.5 Å from the guest) lies off the sites, 2.38 Å from an atom of Si."}, "H": {"energy, eV": 0.07, "form": "The guest is on a site of Si, 0.11 Å from its centre. Empty site: Si (2.5 Å from the guest)."}}, "hops": [{"from": "B", "to": "C", "in which": "the guest moves 1.25 Å", "top, eV": 0.48}, {"from": "C", "to": "B", "in which": "the guest moves 1.25 Å", "top, eV": 0.48}, {"from": "B", "to": "D", "in which": "an atom of Si moves 2.52 Å", "top, eV": 0.6}, {"from": "D", "to": "E", "in which": "an atom of Si moves 2.41 Å", "top, eV": 0.86}, {"from": "E", "to": "F", "in which": "an atom of Si moves 2.54 Å", "top, eV": 0.69}, {"from": "F", "to": "G", "in which": "an atom of Si moves 1.26 Å", "top, eV": 0.58}, {"from": "G", "to": "H", "in which": "an atom of Si moves 1.34 Å", "top, eV": 0.57}, {"from": "H", "to": "G", "in which": "an atom of Si moves 1.34 Å", "top, eV": 0.57}, {"from": "G", "to": "F", "in which": "an atom of Si moves 1.26 Å", "top, eV": 0.58}, {"from": "F", "to": "E", "in which": "an atom of Si moves 2.54 Å", "top, eV": 0.69}, {"from": "E", "to": "D", "in which": "an atom of Si moves 2.41 Å", "top, eV": 0.86}, {"from": "D", "to": "B", "in which": "an atom of Si moves 2.52 Å", "top, eV": 0.6}]}, "run_times": ["r²SCAN relaxation of the perfect supercell, in our DFT code (162 atoms): 145 s on 16 vCPUs (AMD EPYC).", "r²SCAN single points at the full cutoff, on the fine mesh with a search for lower electronic states, and on the coarse mesh, in our DFT code, 13 runs (161 to 162 atoms): 322 to 1,068 s each on 32 vCPUs (AMD EPYC).", "single points in PBEsol, RPBE, optB86b-vdW, in our DFT code, 4 runs (161 to 162 atoms): 177 to 2,451 s each on 8 vCPUs (AMD EPYC, Intel Xeon).", "relaxations of a reference crystal or molecule in each functional, in our DFT code, 8 runs (1 to 9 atoms): 5 to 43 s each on 8 vCPUs (AMD EPYC).", "a search for forms and paths with the learned potential PET-OMat-S 1.0, which only proposes structures (161 atoms): 797 s on 8 vCPUs (Intel Xeon).", "a stretch of the search for the lowest path, which is many r²SCAN relaxations and elastic bands, in our DFT code, 3 runs (161 atoms): 2,454 to 3,179 s each on 16 vCPUs (AMD EPYC, AMD EPYC 9755, Intel Xeon).", "a search for single sites' forms with the learned potential PET-OMat-S 1.0, which only proposes structures, 2 runs (161 to 162 atoms): 87 to 224 s each on 4 vCPUs (AMD EPYC, Intel Xeon).", "r²SCAN relaxations of one site, in our DFT code, 2 runs (161 to 162 atoms): 74 to 358 s each on 8 vCPUs (AMD EPYC)."]}